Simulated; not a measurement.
{"formula": "VWMoRu", "space_group": "F-43m", "property": "plasma frequency and Fermi velocity", "method": {"name": "r²SCAN", "program": "The DFT code and BoltzTraP2 26.3.1", "known_error": "In our tests on 28 metals, its plasma frequencies missed the measured ones by 13% in the median and were mostly too high, most of all in the magnets Fe and FeSn, at 1.7 and 2.6 times the measured."}, "notes": ["BoltzTraP2 interpolated the bands from 752 irreducible k-points. The sums over the Fermi surface are at 300 K, without spin–orbit coupling. The plasma frequency is Drude's, unscreened. All electrons are taken to have one mean free path λ, which isn't calculated. Correlations that make electrons heavier are left out.", "These are the figures of the magnetic order that is given, and can change much with that order."], "caution": "The crystal's structure or ground state is in some doubt; see the notes after the results.", "values": {"plasma_frequency_eV": 5.51, "rms_fermi_velocity_1e5_m_per_s": 4.54, "resistivity_times_mean_free_path_1e-16_ohm_m2": 7.94, "spin_polarisation_of_current_percent": 32}, "structure": {"cell": {"a": 6.161}, "sites": [["V", "4a", 0, 0, 0], ["W", "4b", 0.5, 0.5, 0.5], ["Mo", "4c", 0.25, 0.25, 0.25], ["Ru", "4d", 0.75, 0.75, 0.75]], "relaxed_in": "r²SCAN", "starting_structure": "a calculated one from the Alexandria database"}, "ground_state": {"method": "r²SCAN", "program": "dft", "energy_above_hull_meV_per_atom": 90, "magnetic_order": "ferromagnetic"}, "notes_on_the_results": {"notes": ["The mean plasma frequency is 4.47 eV for the majority spin and 3.22 eV for the minority spin, which add in squares. In these sums the two spins have 0.58 and 0.24 states per eV and atom, with root-mean-square velocities of 4.38 and 4.90 × 10⁵ m/s. With one relaxation time, the current's spin polarisation is 32%, in favour of the majority spin.", "The remaining notes are on the crystal's structure and ground state.", "DFT often gives a metal weak moments that the real one lacks, so this one's may not be real."]}, "run_times": {"this_property": ["r²SCAN single point with band energies, 6 runs (4 atoms, 15×15×15 k-mesh, spin-polarised): from 14 s (bands at 56 k-points) to 74 s (bands at 320 k-points) on 4 vCPUs, summing to 3.4 min.", "r²SCAN single point with band energies (4 atoms, 15×15×15 k-mesh, bands at 752 k-points, spin-polarised): 21 s on 16 vCPUs (Intel Xeon).", "BoltzTraP2, band interpolation and Boltzmann transport, 4 runs (4 atoms): from 8 s (9 bands, 56 irreducible k-points) to 26 s (11 bands, 752 irreducible k-points) on 4 vCPUs (AMD EPYC), summing to 63 s.", "Together these used 23 vCPU-minutes."]}}